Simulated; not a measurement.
{"formula": "SnGe2Te3", "space_group": "Immm", "property": "band gap", "method": {"name": "HSE06, without phonons or spin–orbit coupling, but for the values that name the coupling", "program": "dft", "known_error": "In our tests on 27 semiconductors to which it gave under 1 eV, HSE06 missed the measured gap by 0.2 eV on average."}, "notes": ["The change that spin–orbit coupling makes to the gap is from HSE06 made self-consistent with it.", "The gap with the coupling is the one to compare with measurement.", "In our tests on 16 gaps under 4 eV, HSE06 with the coupling was 0.2 eV narrower than measured on average, and it can be 1 eV narrower in an ionic crystal.", "Coordinates of k are in the reciprocal axes of the conventional cell."], "caution": "Some of these results are doubtful; see the notes after them.", "values": {"band_gap_eV": 0.25, "gap_type": "direct", "valence_top_at": "zone-boundary point k = (0.5, 0.5, 0)", "conduction_bottom_at": "zone-boundary point k = (0.5, 0.5, 0)", "least_direct_gap_eV": 0.25, "band_gap_with_spin_orbit_eV": 0.1, "least_direct_gap_with_spin_orbit_eV": 0.1}, "structure": {"cell": {"a": 4.287, "b": 6.089, "c": 12.898}, "sites": [["Sn", "2a", 0, 0, 0], ["Ge", "4i", 0, 0, 0.3347], ["Te", "2d", 0.5, 0, 0.5], ["Te", "4j", 0.5, 0, 0.1762]], "relaxed_in": "r²SCAN+rVV10", "starting_structure": "a calculated one from the Alexandria database"}, "ground_state": {"method": "r²SCAN+rVV10", "program": "dft", "energy_above_hull_meV_per_atom": 47, "band_gap_eV": 0.0, "band_gap_with_spin_orbit_eV": 0.0, "magnetic_order": "none"}, "notes_on_the_results": {"notes": ["In so narrow a gap the coupling may have inverted the bands, which this calculation doesn't check.", "The remaining notes are on the crystal's structure and ground state.", "Another structure of this formula, one from OQMD in space group P-3m1, lies 7 meV per atom below the crystal.", "The ground state's bands, in r²SCAN+rVV10, touch or overlap only slightly, and that functional can close a real gap."]}, "run_times": {"this_property": ["HSE06 single point with band energies, 8 runs (6 atoms): from 17 s (72 k-points, bands at 6 k-points) to 25 s (135 k-points, bands at 5 k-points) on 16 vCPUs (AMD EPYC), summing to 2.7 min.", "HSE06+SOC single point (6 atoms, 72 k-points): 92 s on 16 vCPUs (AMD EPYC).", "HSE06+SOC single point with band energies, 4 runs (6 atoms, 72 k-points): from 2.2 min (bands at 5 k-points) to 3.1 min (bands at 15 k-points) on 16 vCPUs (AMD EPYC), summing to 10 min.", "Together these used 3.9 vCPU-hours."]}}